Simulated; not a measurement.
{"formula": "MgCrTi(PO4)3", "space_group": "R3c", "property": "refractive index and optical absorption", "method": {"name": "r²SCAN+U by independent particles, moved to HSE06's gap, without excitons, local fields, phonons or spin–orbit coupling", "program": "dft", "known_error": "We have no test on magnets, and in our tests on 54 other crystals with direct gaps over 1.2 eV, it missed the refractive index measured below the gap by 3% on average."}, "notes": ["In a magnet one shift for all transitions is crude, and those within an ion's own shell, which colour many such crystals, are missing.", "The onsets share the error of HSE06's gap. In our tests on 44 magnetic insulators of 3d metals, HSE06 missed the measured gap, mostly an edge of absorption, by 0.7 eV on average, and was usually too wide.", "Coordinates of k are in the reciprocal axes of the conventional cell.", "The remaining notes are on the crystal's structure and ground state.", "In our tests on oxides, the gap in r²SCAN with a U missed measured ones by 0.5 eV on average, and was about as often too wide as too narrow.", "r²SCAN+U can choose the wrong magnetic order, or give one to a crystal that really has none."], "caution": "The crystal's structure or ground state is in some doubt; see the notes after the results.", "structure": {"cell": {"a": 8.514, "c": 20.47}, "sites": [["Mg", "6a", 0, 0, 0.0003], ["Cr", "6a", 0, 0, 0.1398], ["Ti", "6a", 0, 0, 0.3549], ["P", "18b", 0.0002, 0.294, 0.2477], ["O", "18b", 0.0056, 0.1928, 0.3095], ["O", "18b", 0.0202, 0.1832, 0.924], ["O", "18b", 0.142, 0.4681, 0.8538], ["O", "18b", 0.1667, 0.4849, 0.2411]], "relaxed_in": "r²SCAN+U (U = 1 eV on Cr and 1.4 eV on Ti)", "starting_structure": "a calculated one from the Materials Project"}, "values": {"refractive_index_at_long_wavelengths": 1.77, "electronic_permittivity": 3.12, "refractive_index_at_589_nm": 1.8, "refractive_index_at_589_nm_by_polarisation": {"across c": 1.79, "along c": 1.81}, "birefringence_at_long_wavelengths": 0.021, "birefringence_at_589_nm": 0.022, "abbe_number": 30, "onset_of_direct_absorption_at_1_per_μm_eV": 3.93, "onset_above_band_gap_eV": 0.12, "onset_of_direct_absorption_at_10_per_μm_eV": 4.38, "direct_absorption_at_589_nm_per_μm": 0, "efficiency_of_an_ideal_solar_cell_0.5_μm_thick_by_direct_absorption_percent": 0.1}, "ground_state": {"method": "r²SCAN+U", "program": "dft", "energy_above_hull_meV_per_atom": 4, "magnetic_order": "ferromagnetic", "kind_of_order_is_decided_in_this_method": false}, "notes_on_the_results": {"notes": ["Every transition is moved up by 1.35 eV, which makes the least direct gap 3.85 eV, as in HSE06. The band gap in HSE06 is 3.81 eV, and without a phonon or the flip of a spin nothing is absorbed between the two.", "The transition across r²SCAN+U's least direct gap, at the zone-boundary point k = (0, 0.5, 1), is forbidden or nearly so: its Kane energy 2|p|²/m is under 0.01 eV. No transition at that point up to 3.0 eV higher has a mean Kane energy of 1 eV.", "Up to 11 eV, the mean ε₂, smoothed, has 5 peaks, of which the lowest in energy and the most prominent are 0.62 at 4.4 eV, 2.1 at 5.4 eV, 2.3 at 7.3 eV and 2.1 at 8.5 eV.", "The remaining notes are on the crystal's structure and ground state.", "The magnetic order is undecided, since the lowest states are too close to rank with confidence."]}, "run_times": {"this_property": ["HSE06 single point with band energies (36 atoms, 16 k-points, bands at 2 k-points, spin-polarised): 1.9 min on 16 vCPUs (AMD EPYC).", "r²SCAN+U single point with independent-particle optics, 2 runs (36 atoms, 128 k-points, spin-polarised): 88 s (1 k-point for the optics, 74 empty bands) and 51 min (117 empty bands) on 16 vCPUs (AMD EPYC).", "Together these used 14 vCPU-hours."]}}